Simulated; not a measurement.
{"formula": "BaMg2Sb2", "space_group": "P-3m1", "property": "surface energy and band edges", "of": {"face": "(0 0 0 1)", "termination": "half a plane of Ba, with Sb at 2.19 Å beneath it as cut"}, "method": {"name": "r²SCAN+rVV10 on a slab, with HSE06 for the band edges that are marked so", "program": "dft", "known_error": "In our tests on ten faces, ionisation energies were on average 0.4 eV off in HSE06 and 0.8 in r²SCAN, and up to 1.1 and 1.7 too low (MgO), and seven faces' affinities 0.3 and 0.4 eV off on average, and up to 0.9 and 1.2; the surface energy is untested."}, "notes": ["The band edges are the crystal's own, and leave out the face's states in the gap.", "The cut leaves half of one plane on each side, and a face that ends in a whole plane can have very different values.", "The cut breaks 15.2 Ba–Sb (3.52 Å) bonds per nm², besides 15.2 Ba–Mg (4.12 Å) contacts, for the two new faces together.", "The slab is bare and stoichiometric. A learned potential (PET-OMat) chose its cut and starting positions, from which r²SCAN+rVV10 relaxed it, with its middle held. A reconstruction may have been missed.", "The remaining notes are on the crystal's structure and ground state.", "Without spin–orbit coupling, a narrow gap in r²SCAN+rVV10 of a compound of Sb, Te, Hg or Tl can be too wide as well as too narrow.", "With spin–orbit coupling a gap in r²SCAN+rVV10 is usually too narrow, so it needn't be nearer the real one than the gap without."], "caution": "Some of these results are doubtful; see the notes after them.", "structure": {"cell": {"a": 4.773, "c": 8.145}, "sites": [["Ba", "1a", 0, 0, 0], ["Mg", "2d", "1/3", "2/3", 0.3764], ["Sb", "2d", "1/3", "2/3", 0.7316]], "relaxed_in": "r²SCAN+rVV10", "starting_structure": "a measured one from the Crystallography Open Database", "slab": {"atoms": 30, "thickness_A": 24.4, "surface_cell": {"a": 4.77, "b": 8.27, "gamma": 90.0}}}, "values": {"surface_energy_J_per_m2": 0.87, "ionisation_energy_eV": 1.72, "electron_affinity_eV": 0.57, "ionisation_energy_hse06_eV": 1.79, "electron_affinity_hse06_eV": 0.42, "gap_at_face_eV": 0.78, "empty_surface_states_below_conduction_bottom_eV": 0.38, "tensile_surface_stress_averaged_over_directions_N_per_m": -0.1, "outer_atoms_move_out_from_slab_middle_A": {"Ba": -0.46}}, "ground_state": {"method": "r²SCAN+rVV10", "program": "dft", "energy_above_hull_meV_per_atom": 0, "magnetic_order": "none"}, "notes_on_the_results": {"notes": ["The ionisation energy lies outside the usual range, so it may be wrong.", "The lowest of the face's empty states lies only 0.94 eV under the vacuum level, and so may reach well outside the face.", "The values leave out spin–orbit coupling, which takes the crystal's gap from 1.16 to 0.95 eV, and can move both band edges.", "Another cut of this face gives 0.66 J/m².", "The remaining notes are on the crystal's structure and ground state.", "Learned potentials relaxed some other structures of this formula and put them higher, and DFT didn't calculate them, so one may still be lower."]}, "run_times": {"this_property": ["The learned potential PET-OMat, first guess at the structure, which DFT may not use (5 atoms): 15 s on 4 vCPUs (AMD EPYC).", "The learned potential PET-OMat, screening and relaxations of candidate slabs, 3 runs (at most 128 atoms): from 27 s (1 face) to 92 s (12 faces) on 16 vCPUs, summing to 2.5 min.", "r²SCAN+rVV10 relaxation in a fixed cell, 7 runs (cell with vacuum): from 8 s (15 atoms, 16 k-points, 2 steps) to 51 s (60 atoms, 4 k-points, 5 steps) on 16 vCPUs (AMD EPYC), summing to 3.4 min.", "r²SCAN+rVV10 relaxation in a fixed cell (10 atoms, 16 k-points, cell with vacuum, 4 steps): 14 s on 4 vCPUs (AMD EPYC).", "r²SCAN+rVV10 single point, 8 runs: from 7 s (10 atoms, 120 k-points) to 39 s (60 atoms, 9 k-points, cell with vacuum) on 16 vCPUs (AMD EPYC), summing to 2.7 min.", "r²SCAN+rVV10 single point, 8 runs: from 5 s (5 atoms, 75 k-points) to 18 s (20 atoms, 8 k-points, cell with vacuum) on 4 vCPUs (AMD EPYC), summing to 85 s.", "r²SCAN+rVV10 single point with band energies, 4 runs (cell with vacuum): from 9 s (15 atoms, 25 k-points, bands at 12 k-points) to 81 s (60 atoms, 9 k-points, bands at 14 k-points) on 16 vCPUs (AMD EPYC), summing to 3.0 min.", "r²SCAN+rVV10 single point with band energies, 2 runs (5 atoms, bands at 1 k-point): 6 s (75 k-points) and 8 s (144 k-points) on 4 vCPUs (AMD EPYC).", "HSE06 single point with band energies (5 atoms, 144 k-points, bands at 2 k-points): 19 s on 16 vCPUs (AMD EPYC).", "HSE06 single point, 4 runs (cell with vacuum): from 26 s (10 atoms, 9 k-points) to 32 min (40 atoms, 4 k-points) on 16 vCPUs (AMD EPYC), summing to 47 min.", "Together these used 16 vCPU-hours.", "These runs were for 4 cuts of its faces together."]}}